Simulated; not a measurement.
{"formula": "Sc2ZrAu2", "space_group": "P4/mbm", "property": "relaxed structure and formation energy", "method": {"name": "r²SCAN", "program": "our DFT code", "known_error": "On alloys and other crystals with few anions or none in our tests, it missed measured formation enthalpies by 0.05 eV per atom and volumes by 1.5% on average. Its competing phases and elements may have used any of our builds. Put on one zero, their energies agreed within 0.13 meV per atom in nine of ten, but about one magnetic run in fifty ended in another state."}, "notes": ["A learned potential took the relaxation's first steps, and DFT finished it. No distortion of lower symmetry was looked for, except any that an order of spins or orbitals brings, so the crystal may be unstable against one.", "The values with spin–orbit coupling rest on a further run, with no atom moved. All the others leave it out. In our tests on six compounds, our DFT code and VASP differed by 0.01 eV per atom on average in the coupling's effect on the formation energy.", "The hull is built from a list of measured and predicted phases of these elements, in the same method. Most of those were relaxed by a learned potential and then loosely by DFT, which in a few left the potential's cell as it was.", "In our tests the cohesive energies of 22 transition metals missed by 0.4 eV per atom on average, and a compound carries its elements' errors in proportion.", "The states at the Fermi level are averaged over about 0.1 eV.", "The formation energy is relative to hcp Sc (ferromagnetic in r²SCAN, unlike the real metal; the moments lower that metal by about 40 meV per Sc atom), ω-Zr (lower in r²SCAN than its usual form) and fcc Au.", "Our list of phases has no other structure of this formula, so none was compared."], "structure": {"cell": {"a": 7.787, "c": 3.406}, "sites": [["Sc", "4g", 0.1642, 0.6642, 0], ["Zr", "2b", 0, 0, 0.5], ["Au", "4h", 0.3663, 0.8663, 0.5]], "relaxed_in": "r²SCAN", "before_relaxation": {"source": "a calculated one from the Alexandria database", "space_group": "P4/mbm", "cell": {"a": 7.842, "c": 3.404}, "sites": [["Sc", "4g", 0.1649, 0.6649, 0], ["Zr", "2b", 0, 0, 0.5], ["Au", "4h", 0.367, 0.867, 0.5]]}}, "values": {"formation_energy_eV_per_atom": -0.636, "energy_above_hull_meV_per_atom": 66, "cohesive_energy_eV_per_atom": 4.75, "band_gap_eV": 0.0, "states_at_fermi_level_per_eV_per_atom": 0.83, "unenhanced_sommerfeld_coefficient_mJ_per_K2_per_mol_of_atoms": 1.96, "density_g_per_cm3": 9.25, "volume_Å3_per_atom": 20.65, "magnetic_order": "none", "formation_energy_with_spin_orbit_eV_per_atom": -0.676, "band_gap_with_spin_orbit_eV": 0.0, "states_at_fermi_level_with_spin_orbit_per_eV_per_atom": 0.83, "dimensions_of_bonding": 3, "is_polar": false, "nearest_neighbours_Å": {"Sc–Au": 2.8, "Zr–Au": 3.04}, "neighbours": {"Sc": "6 Au (2 at 2.80 and 4 at 2.89 Å), 4 Zr at 3.37 Å and 3 Sc (2 at 3.41 and 1 at 3.62 Å)", "Zr": "4 Au at 3.04 Å, 8 Sc at 3.37 Å and 2 Zr at 3.41 Å", "Au": "6 Sc (2 at 2.80 and 4 at 2.89 Å), 1 Au at 2.94 Å and 2 Zr at 3.04 Å"}, "lowest_mixture_of_other_formulas": [{"formula": "ScAu", "space_group": "Cmcm", "share_of_atoms": 0.533, "formation_energy_eV_per_atom": -0.86, "structure_is_by_analogy": true}, {"formula": "Zr3Au", "space_group": "Pm-3n", "share_of_atoms": 0.267, "formation_energy_eV_per_atom": -0.375, "structure_is_from": "the Materials Project"}, {"formula": "Sc2Au", "space_group": "Pnma", "share_of_atoms": 0.2, "formation_energy_eV_per_atom": -0.715, "structure_is_from": "the Materials Project"}], "energy_above_that_mixture_meV_per_atom": 66}, "notes_on_the_results": {"notes": ["The ScAu in the mixture lies 5 meV per atom below a measured form, which is in space group Pm-3m (COD 1510291).", "No lower state came from starting with parallel or opposed spins."]}, "run_times": {"relaxation_and_ground_state": ["The learned potential PET-MAD, first guess at the structure, which DFT may not use (10 atoms): 12 s on 4 vCPUs (AMD EPYC).", "Our DFT code, r²SCAN single point, 9 runs (10 atoms): from 8 s (160 k-points, light settings) to 36 s (160 k-points, spin-polarised, light settings) on 4 vCPUs (Intel Xeon), summing to 2.9 min.", "Our DFT code, r²SCAN single point, 7 runs (spin-polarised, light settings): from 9 s to 35 s (both of those: 20 atoms, 96 k-points) on 16 vCPUs, summing to 2.1 min.", "Our DFT code, r²SCAN relaxation (10 atoms, 192 k-points, 5 steps): 7 s on 16 vCPUs (AMD EPYC).", "Our DFT code, r²SCAN single point with band energies (10 atoms, 216 k-points, bands at 128 k-points): 7 s on 16 vCPUs (AMD EPYC).", "Our DFT code, r²SCAN single point with density of states (10 atoms, 108 k-points, 864-point k-mesh for the density of states): 40 s on 4 vCPUs (Intel Xeon).", "Our DFT code, r²SCAN+SOC single point with density of states (10 atoms, 108 k-points, 864-point k-mesh for the density of states): 52 s on 16 vCPUs (Intel Xeon).", "Together these used 67 vCPU-minutes."]}}